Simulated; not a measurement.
{"formula": "AgAlS2", "space_group": "P3m1", "property": "surface energy and band edges", "of": {"face": "(1 1 -2 0)", "termination": "AgAlS2, with AgAlS2 at 1.76 Å beneath it as cut"}, "method": {"name": "r²SCAN on a slab", "program": "dft"}, "notes": ["The cut breaks 9.6 Al–S (2.38 to 2.46 Å) and 4.8 Ag–S (2.71 Å) bonds per nm², for the two new faces together.", "The slab is bare and stoichiometric. A learned potential (PET-OMat) chose its cut and starting positions, from which r²SCAN relaxed it, with its middle held.", "The remaining notes are on the crystal's structure and ground state.", "The measured crystal that matches it was made under high pressure, and may be only metastable at normal pressure.", "A real form can lie above another if it is made at high pressure or temperature. DFT can also misrank two forms, as r²SCAN puts rutile above anatase, and hcp Co above bcc.", "r²SCAN puts Cu's and Ag's filled d levels too high, so such a compound's gap is typically 0.6 to 1.1 eV too narrow, and can close."], "caution": "Some of these results are doubtful; see the notes after them.", "values": {"surface_energy_J_per_m2": null, "ionisation_energy_eV": null, "electron_affinity_eV": null}, "structure": {"cell": {"a": 3.518, "c": 6.852}, "sites": [["Ag", "1a", 0, 0, 0], ["Al", "1b", "1/3", "2/3", 0.4651], ["S", "1a", 0, 0, 0.6461], ["S", "1c", "2/3", "1/3", 0.2613]], "relaxed_in": "r²SCAN", "starting_structure": "a measured one from the Crystallography Open Database", "slab": {"atoms": 40, "thickness_A": 17.6, "surface_cell": {"a": 6.09, "b": 6.85, "gamma": 90.0}}}, "ground_state": {"method": "r²SCAN", "program": "dft", "energy_above_hull_meV_per_atom": 74, "magnetic_order": "none"}, "notes_on_the_results": {"notes": ["More than 3.5 Å below the face, neighbouring atoms move 0.5 Å against each other as the slab relaxes, so it may no longer be a piece of this crystal. So its figures are unreliable, and none is given as a value.", "The remaining notes are on the crystal's structure and ground state.", "The crystal lies 74 meV per atom above another structure of this formula, a measured one (COD 1509153) in space group I-42d."], "on_the_method": {"known_error": "None applies, since it gives no value."}}, "run_times": {"this_property": ["The learned potential PET-OMat, first guess at the structure, which DFT may not use (4 atoms): 8 s on 4 vCPUs (Intel Xeon).", "The learned potential PET-OMat, screening and relaxations of candidate slabs, 4 runs (at most 128 atoms): from 28 s (1 face) to 3.7 min (12 faces) on 16 vCPUs, summing to 7.4 min.", "r²SCAN single point, 10 runs: from 19 s (40 atoms, 12 k-points, cell with vacuum) to 7.1 min (64 atoms, 64 k-points, cell with vacuum) on 16 vCPUs, summing to 18 min.", "r²SCAN single point, 10 runs: from 4 s (4 atoms, 162 k-points) to 53 s (4 atoms, 2,816 k-points) on 4 vCPUs (AMD EPYC), summing to 4.0 min.", "r²SCAN relaxation in a fixed cell, 4 runs (cell with vacuum): from 51 s (28 atoms, 9 k-points, 7 steps) to 9.6 min (64 atoms, 14 k-points, 9 steps) on 16 vCPUs (AMD EPYC), summing to 16 min.", "r²SCAN single point with band energies, 2 runs (cell with vacuum): 60 s (40 atoms, 12 k-points, bands at 20 k-points) and 4.5 min (64 atoms, 16 k-points, bands at 23 k-points) on 16 vCPUs (AMD EPYC).", "r²SCAN single point with band energies, 2 runs (4 atoms, bands at 1 k-point): 2 s (108 k-points) and 2 s (196 k-points) on 4 vCPUs (AMD EPYC).", "HSE06 single point with band energies (4 atoms, 196 k-points, bands at 4 k-points): 14 s on 16 vCPUs (AMD EPYC).", "Together these used 13 vCPU-hours.", "These runs were for 5 cuts of its faces together."]}}